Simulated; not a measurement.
{"formula": "AgZnAl", "space_group": "P3m1", "property": "optical response and colour of a metal", "method": {"name": "r²SCAN", "program": "dft", "known_error": "In our tests on 21 metals, its reflectance near 633 nm missed the measured one by 4 percentage points in the median, but by 19 to 28 in copper, TiN and AuAl₂, and in an earlier test by 38 in VN."}, "notes": ["The spectrum is that of independent particles, without local fields or spin–orbit coupling. The free electrons' damping isn't calculated, but taken as 0.1 eV. The transitions between bands are smeared by 0.1 eV, and their lifetimes, which would smooth peaks and dips, are left out.", "A reflectance is a flat surface's at normal incidence, and the colour is that of its mirror reflection in daylight. They and ε are means over polarisations. The film is free-standing and has that mean ε, and the sunlight is AM1.5G. The sphere is far smaller than the wavelength, and a value for a range is a mean over photon energy. The dip is the lowest clear local minimum from 390 to 750 nm, and its place is only rough.", "r²SCAN puts the filled d bands of Ag too high, so any transitions from them begin too low, in a true metal by some tenths of an eV.", "The lowest plasmon is taken as the first energy at which ε₁ rises through zero with an ε₂ under 2, or under 5 if that zero is sharp. The strongest peak of energy loss can lie far higher. Over 8 eV ε₁ often grazes zero, so the plasmon can be many eV wide, and another zero could have counted. Its energy hasn't been tested against measurement."], "values": {"unscreened_plasma_energy_of_free_electrons_eV": 8.0, "least_unscreened_plasma_energy_over_polarisations_eV": 7.39, "polarisation_of_plasmon_and_onset": "across c", "lowest_plasmon_eV": 11.73, "interband_onset_eV": null, "reflectance_percent": {"450 nm": 76, "550 nm": 80, "633 nm": 81, "650 nm": 81}, "permittivity_at_633_nm": {"ε1": -28, "ε2": 22}, "dip_in_reflectance": {"wavelength_nm": 470, "reflectance_percent": 75}, "interband_ε2": {"0.5 eV": 70, "0.75 eV": 97, "1 eV": 63, "1.25 eV": 37, "1.5 eV": 30, "2 eV": 20, "3 eV": 11, "5 eV": 2.7}, "plasmonic_quality_−ε1/ε2_at_633_nm": 1.2, "colour_CIELAB": {"L*": 91, "a*": 0, "b*": 2, "C*": 2}, "sunlight_absorbed_by_an_opaque_piece_percent": 19, "daylight_through_a_10_nm_film_percent": 17, "width_of_hyperbolic_range_eV": 0.0, "absorption_of_a_small_sphere_in_water_um2_per_um3": {"400 to 700 nm": 7.5, "700 to 1350 nm": 2.1}, "mean_interband_ε2_from_800_to_2500_nm": 61}, "structure": {"cell": {"a": 2.891, "c": 6.556}, "sites": [["Ag", "1a", 0, 0, 0], ["Zn", "1b", "1/3", "2/3", 0.3357], ["Al", "1c", "2/3", "1/3", 0.662]], "relaxed_in": "r²SCAN", "starting_structure": "a calculated one from the Alexandria database"}, "ground_state": {"method": "r²SCAN", "program": "dft", "energy_above_hull_meV_per_atom": 36, "magnetic_order": "none"}, "notes_on_the_results": {"notes": ["The free electrons' plasma energy is 8.00 eV (8.3 across c and 7.4 along c). The plasmon is given for light polarised across c, where the crystal conducts best. With the transitions between bands, the lowest plasmon lies at 11.73 eV, where that polarisation's ε₁ rises through zero and ε₂, with the free electrons' part, is 1.0.", "Up to 8 eV, the mean ε₂ of the transitions between bands has a local peak of 98 at 0.8 eV. For light polarised across c, the ε₂ of the transitions between bands is already over 1 at 0.3 eV, the lowest energy that is looked at, so no onset is given. A clear window, in which it stays under 1 just above the plasmon, is looked for only where the plasmon lies under 5 eV.", "At 633 nm, by axis, ε is −35 + 16i across c and −12 + 34i along c. Depending on the polarisation, it reflects 87% across c and 68% along c, a contrast of 19 points.", "The absorption of a small sphere of it in water has no strong, clear peak between 0.5 and 5 eV, but rises to 133 μm² per μm³ by 5 eV. The sphere's plasmon needs ε₁ near −3.5 and a small ε₂.", "From 1.44 eV to 1.61 eV, ε₁ is negative for one polarisation and positive for another. But to count as hyperbolic it has to be larger in size than ε₂ in both, and no such range is 0.05 eV wide. Within that stretch it comes nearest at 1.52 eV, where ε is −51 + 32i across c and 3.1 + 34i along c."]}, "run_times": {"this_property": ["r²SCAN single point with independent-particle optics (3 atoms, 1,575 k-points, 16 empty bands, k·p interpolation between the k-points): 14 min on 4 vCPUs (AMD EPYC)."]}}